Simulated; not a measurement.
{"formula": "Y2MnZnC", "space_group": "P4/mmm", "property": "surface energy and work function", "of": {"face": "(1 0 0)", "terminations": ["YMnC, with YZn at 2.47 Å beneath it as cut", "YZn, with YMnC at 2.47 Å beneath it as cut"]}, "method": {"name": "r²SCAN on a slab", "program": "dft", "known_error": "In our r²SCAN tests on four faces of Fe and Ni, work functions were 0.25 to 1.0 eV too low, and Fe's mean surface energy matched measurement; other magnets' are untested."}, "notes": ["The slab was started in the crystal's magnetic order, and no other was tried at the face.", "The surface stress is rough: in our test on one face of a metal, it went from 0.8 to 1.9 N/m with the mesh and the thickness.", "The moments are sizes, for each element's outermost atoms, however deep those lie. Each is within a sphere whose radius is about 0.4 of its atom's shortest bond, so a change in that bond at the face changes the value by that alone.", "The slab's two sides differ, so its energy and stress are their means, and any pair of numbers is in the order of the terminations.", "The slab is bare and stoichiometric. A learned potential (PET-OMat) chose its cut and starting positions, from which r²SCAN relaxed it, with its middle held. A reconstruction may have been missed, and no other thickness was tried.", "The remaining notes are on the crystal's structure and ground state.", "r²SCAN can give a metal moments that are too large, or that the real one lacks, and can choose the wrong order."], "values": {"mean_surface_energy_J_per_m2": 1.18, "work_function_eV": [3.4, 3.09], "mean_tensile_surface_stress_averaged_over_directions_N_per_m": 1.2, "outer_atoms_move_out_from_slab_middle_A": [{"Y": 0.12, "Mn": -0.13, "C": -0.05}, {"Y": -0.06, "Zn": -0.29}], "moment_within_spheres_of_topmost_atoms_μB": [{"Mn": 3.07}, {"Mn": 2.92}], "their_moment_within_spheres_in_the_crystal_μB": [{"Mn": 2.94}, {"Mn": 2.94}]}, "structure": {"cell": {"a": 4.943, "c": 3.912}, "sites": [["Y", "2e", 0, 0.5, 0.5], ["Mn", "1a", 0, 0, 0], ["Zn", "1c", 0.5, 0.5, 0], ["C", "1b", 0, 0, 0.5]], "relaxed_in": "r²SCAN", "starting_structure": "a calculated one from the Alexandria database", "slab": {"atoms": 30, "thickness_A": 14.8, "surface_cell": {"a": 4.94, "b": 7.82, "gamma": 90.0}}}, "ground_state": {"method": "r²SCAN", "program": "dft", "energy_above_hull_meV_per_atom": 0, "magnetic_order": "antiferromagnetic"}, "notes_on_the_results": {"notes": ["The cut breaks 10.3 Mn–Zn (3.50 Å), 10.3 Y–Mn (3.15 Å), 10.3 Y–Y (3.50 Å), 10.3 Y–Zn (3.15 Å) and 5.2 Y–C (2.47 Å) bonds per nm², for the two new faces together."]}, "run_times": {"this_property": ["The learned potential PET-OMat, first guess at the structure, which DFT may not use (10 atoms): 12 s on 4 vCPUs (Intel Xeon).", "The learned potential PET-OMat, screening and relaxations of candidate slabs, 3 runs (at most 96 atoms): from 41 s (1 face) to 5.4 min (12 faces) on 16 vCPUs, summing to 7.2 min.", "r²SCAN relaxation in a fixed cell, 4 runs (spin-polarised, cell with vacuum): from 42 s (20 atoms, 64 k-points, 5 steps) to 2.0 min (30 atoms, 40 k-points, 5 steps) on 16 vCPUs, summing to 5.6 min.", "r²SCAN single point, 8 runs (spin-polarised): from 15 s (10 atoms, 1,089 k-points) to 3.3 min (30 atoms, 56 k-points, cell with vacuum) on 16 vCPUs, summing to 12 min.", "Together these used 6.5 vCPU-hours.", "These runs were for 4 cuts of its faces together."]}}